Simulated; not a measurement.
{"material": "amorphous Ta₅₉Mg₃₀Hf₁₁ oxide", "family": "amorphous high-κ oxides", "design": {"base": "Ta", "second": "Hf", "second_percent": 11, "third": "Mg", "third_percent": 30, "fourth": null, "fourth_percent": 0, "nitrogen": 0}, "nominal_atomic_percent": {"Hf": 3.67, "Mg": 10.02, "O": 66.61, "Ta": 19.7}, "method": "The learned potential PET-MAD-S 1.6 cooled 6 melts of about 101 atoms (starting temperature 4100 to 4400 K) at 90 to 96 K/ps, with its pressure corrected to DFT's, to 45% of their starting temperature, and then to 300 K in a few ps. r²SCAN+rVV10 then relaxed each glass's atoms and volume at 0 K. Springs kept the hot anions from pairing. So fast a quench leaves more disorder than a real glass has, and the composition may really crystallise or unmix. VASP then calculated the cells in r²SCAN+rVV10 at one k-point, without spin. A cell counts as relaxed if no force is over 0.15 eV/Å. A learned potential proposes how the ions follow a strain or a field, and directions in which it slides are pinned. That can leave one cell's modulus a fifth too high. The moduli are Voigt's averages, an upper bound. Neighbours are counted within 1.32 times the cation's usual distance to its three nearest anions, and their means are over the cations. The mean bond length averages each kind of bond's median. The formation energy is from the elements' crystals and molecules, whose runs had their own cutoff and k-meshes, with no correction. The electrons' responses are plain r²SCAN's. The spectrum is of independent electrons on a finer mesh, with the empty bands raised by HSE06's shift. Tauc's line is fitted where α is 30,000 to 200,000 per cm, and no gap is given where it ends well below the cells' lowest transitions. The index is at 633 nm, from ε∞ in a finite field, with that spectrum's dispersion.", "check_against_measurements": {"summary": "Against measurements on dense films and bulk glasses of oxides and oxynitrides, this method's mean error, and its root-mean-square error in a change, were: density 1% low and 5% (45 cases); Young's modulus 18% low and 21% (29 cases); index 1% high and 3% (34 cases); dielectric constant κ 3% low and 37% (76 cases); Tauc gap 13% low and 23% (31 cases, and 1 with no value). Over amorphous materials of all sorts, they were 1% high and 2% for 50 bond lengths, and 1% high and 13% for 53 coordination numbers. No formation energy or thermal conductivity was compared.", "properties": {"density": {"bar": "met", "least_change_taken_as_resolved": "12%"}, "Young's modulus": {"bar": "missed, with an error in a change of 21% (23% among films), against a bar of 11% and 64% for predicting no change", "least_change_taken_as_resolved": "26%"}, "refractive index": {"bar": "missed, with an error in a change of 4.1% among films, against a bar of 3.5% and 19% for predicting no change", "least_change_taken_as_resolved": "7%"}, "dielectric constant κ": {"bar": "missed, with an error in a change of 37% (45% among films), against a bar of 15% and 90% for predicting no change", "least_change_taken_as_resolved": "57%"}, "Tauc gap": {"bar": "missed, with an error in a change of 23%, against a bar of 9% and 39% for predicting no change", "least_change_taken_as_resolved": "26%"}, "mean bond length": {"bar": "missed, with an error in a change of 2.7% among films, against a bar of 2% and 22% for predicting no change", "least_change_taken_as_resolved": "4%"}, "mean coordination number": {"bar": "missed, with an error in a change of 13% (15% among films), against a bar of 10% and 69% for predicting no change", "least_change_taken_as_resolved": "17%"}}}, "density_g_per_cm3": {"mean": 7.244, "standard_error": 0.091, "cells": 6}, "youngs_modulus_gpa": {"mean": 106.078, "standard_error": 6.163, "cells": 6}, "refractive_index": {"mean": 2.025, "standard_error": 0.008, "cells": 4}, "static_dielectric_constant": {"mean": 17.245, "standard_error": 1.02, "cells": 4}, "tauc_gap_ev": {"mean": 4.767, "standard_error": 0.038, "cells": 4}, "mean_coordination": {"mean": 5.68, "standard_error": 0.063, "cells": 6}, "mean_bond_length_angstrom": {"mean": 2.012, "standard_error": 0.003, "cells": 6}, "formation_energy_ev_per_atom": {"mean": -3.113, "standard_error": 0.007, "cells": 6}, "reuss_lower_bound_on_youngs_modulus_gpa": 96.154, "neighbours": {"Hf": {"O": {"number": 6.636, "median_distance_angstrom": 2.112}}, "Mg": {"O": {"number": 5.197, "median_distance_angstrom": 2.054}}, "O": {"Hf": {"number": 0.36, "median_distance_angstrom": 2.112}, "Mg": {"number": 0.783, "median_distance_angstrom": 2.054}, "Ta": {"number": 1.704, "median_distance_angstrom": 1.972}}, "Ta": {"O": {"number": 5.75, "median_distance_angstrom": 1.972}}}, "spectrum": {"note": "Near and below the gap it includes the defect states that so fast a quench leaves.", "photon_energy_ev": [3.8, 4.3, 4.8, 5.3, 5.8, 6.3, 6.8, 7.3, 7.8], "epsilon_2": [0.0, 0.0, 0.059, 0.483, 1.611, 3.295, 4.542, 4.983, 4.843]}, "notes_on_the_results": {"remarks": ["HSE06's highest filled and lowest empty levels at Γ, which may be a defect's, lie 4.57, 4.64, 4.87, 4.63 eV apart in the cells. It puts the six levels on each side of the gap 1.07 eV further apart, on average, than r²SCAN does.", "Tauc's line is fitted to the cells' mean r²SCAN spectrum of independent electrons, raised by that much, where α is 30,000 to 200,000 cm⁻¹. α first reaches 10,000 cm⁻¹ at 4.95 eV and 100,000 cm⁻¹ at 5.55 eV.", "The cells' own indices are 2.033, 2.006, 2.016, 2.044, and those cells' mean density is 7.271 g/cm³."]}, "run_times": ["melt and quench on the learned potential PET-MAD-S 1.6 (with VASP's single points, to correct its pressure), 6 runs (99 to 102 atoms): 6,328 to 6,879 s each on 4 vCPUs (AMD EPYC).", "r²SCAN+rVV10 relaxation in VASP, 6 runs (99 to 102 atoms): 369 to 1,044 s each on 16 vCPUs (AMD EPYC, Intel Xeon).", "r²SCAN response to a field in VASP, 4 runs (99 to 102 atoms): 962 to 2,348 s each on 16 vCPUs (AMD EPYC, Intel Xeon).", "r²SCAN+rVV10 force constants in VASP, 4 runs (99 to 102 atoms): 459 to 728 s each on 16 vCPUs (AMD EPYC, Intel Xeon).", "r²SCAN+rVV10 elastic constants in VASP, 6 runs (99 to 102 atoms): 876 to 1,865 s each on 16 vCPUs (AMD EPYC, Intel Xeon).", "HSE06 levels in VASP, 4 runs (99 to 102 atoms): 132 to 321 s each on 16 vCPUs (AMD EPYC, Intel Xeon).", "r²SCAN optical spectrum in VASP, 4 runs (99 to 102 atoms): 277 to 800 s each on 16 vCPUs (AMD EPYC, Intel Xeon)."]}